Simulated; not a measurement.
{"formula": "Sc2MgZrC", "space_group": "P4/mmm", "property": "relaxed structure and formation energy", "method": {"name": "r²SCAN", "program": "dft", "known_error": "On alloys and other crystals with few anions or none in our tests, it missed measured formation enthalpies by 0.05 eV per atom and volumes by 1.5% on average. Its competing phases and elements may have used any of our builds. Put on one zero, their energies agreed within 0.13 meV per atom in nine of ten, but about one magnetic run in fifty ended in another state."}, "notes": ["A learned potential took the relaxation's first steps, and DFT finished it. No distortion of lower symmetry was looked for, except any that an order of spins or orbitals brings, so the crystal may be unstable against one.", "The hull is built from a list of measured and predicted phases of these elements, in the same method. Most of those were relaxed by a learned potential and then loosely by DFT, which in a few left the potential's cell as it was.", "In our tests the cohesive energies of 22 transition metals missed by 0.4 eV per atom on average, and a compound carries its elements' errors in proportion.", "The states at the Fermi level are averaged over about 0.1 eV.", "Our list of phases has no other structure of this formula, so none was compared."], "structure": {"cell": {"a": 4.583, "c": 4.633}, "sites": [["Sc", "2e", 0, 0.5, 0.5], ["Mg", "1a", 0, 0, 0], ["Zr", "1c", 0.5, 0.5, 0], ["C", "1d", 0.5, 0.5, 0.5]], "relaxed_in": "r²SCAN", "before_relaxation": {"source": "a calculated one from the Alexandria database", "space_group": "P4/mmm", "cell": {"a": 4.585, "c": 4.644}, "sites": [["Sc", "2e", 0, 0.5, 0.5], ["Mg", "1a", 0, 0, 0], ["Zr", "1c", 0.5, 0.5, 0], ["C", "1d", 0.5, 0.5, 0.5]]}}, "values": {"formation_energy_eV_per_atom": -0.396, "energy_above_hull_meV_per_atom": 43, "cohesive_energy_eV_per_atom": 5.01, "band_gap_eV": 0.0, "states_at_fermi_level_per_eV_per_atom": 0.63, "unenhanced_sommerfeld_coefficient_mJ_per_K2_per_mol_of_atoms": 1.48, "density_g_per_cm3": 3.71, "volume_Å3_per_atom": 19.46, "magnetic_order": "none", "dimensions_of_bonding": 3, "is_polar": false, "nearest_neighbours_Å": {"Sc–C": 2.29, "Zr–C": 2.32, "Mg–Zr": 3.24}, "neighbours": {"Sc": "2 C at 2.29 Å (180° apart), 4 Sc at 3.24 Å, 4 Mg at 3.26 Å and 4 Zr at 3.26 Å", "Mg": "4 Zr at 3.24 Å and 8 Sc at 3.26 Å [cuboctahedron]", "Zr": "2 C at 2.32 Å (180° apart), 4 Mg at 3.24 Å and 8 Sc at 3.26 Å", "C": "4 Sc at 2.29 Å and 2 Zr at 2.32 Å [CSc₄Zr₂ octahedron]"}, "lowest_mixture_of_other_formulas": [{"formula": "Zr3C2", "space_group": "Fddd", "share_of_atoms": 0.333, "formation_energy_eV_per_atom": -0.885, "structure_is_from": "OQMD"}, {"formula": "Sc3MgC", "space_group": "Pm-3m", "share_of_atoms": 0.333, "formation_energy_eV_per_atom": -0.398, "structure_is_from": "OQMD"}, {"formula": "Sc4Mg3", "space_group": "I4/mmm", "share_of_atoms": 0.311, "formation_energy_eV_per_atom": -0.036, "structure_is_from": "Alexandria"}, {"formula": "Sc", "share_of_atoms": 0.022}], "energy_above_that_mixture_meV_per_atom": 43}, "notes_on_the_results": {"notes": ["The formation energy is relative to hcp Sc (ferromagnetic in r²SCAN, unlike the real metal; the moments lower that metal by about 40 meV per Sc atom), hcp Mg, ω-Zr (lower in r²SCAN than its usual form) and graphite.", "No lower state came from starting with parallel or opposed spins."]}, "run_times": {"relaxation_and_ground_state": ["The learned potential PET-MAD, first guess at the structure, which DFT may not use (5 atoms): 12 s on 4 vCPUs (AMD EPYC).", "r²SCAN single point, 14 runs: from 5 s (5 atoms, 320 k-points, light settings) to 23 s (10 atoms, 160 k-points, spin-polarised, light settings) on 4 vCPUs (AMD EPYC), summing to 2.6 min.", "r²SCAN relaxation (5 atoms, 392 k-points, 5 steps): 10 s on 4 vCPUs (AMD EPYC).", "r²SCAN single point with band energies (5 atoms, 432 k-points, bands at 210 k-points): 12 s on 4 vCPUs (AMD EPYC).", "Together these used 13 vCPU-minutes."]}}